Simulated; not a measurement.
{"formula": "TaV2", "space_group": "Fd-3m", "property": "relaxed structure and ground state", "method": {"name": "optB86b-vdW", "program": "VASP 6.6.1", "in_general": "The crystal is relaxed with density functional theory in VASP, a plane-wave PAW code, using optB86b-vdW, a nonlocal van der Waals functional, with spin. DFT starts from a learned potential's guess (PET-MAD or PET-OMat) where that lies near the starting structure, and from the starting structure too where the guess goes far. A few collinear magnetic orders are tried wherever a moment survives, and the relaxation keeps the starting symmetry unless such an order lowers it. All this is at 0 K, for perfectly ordered crystals, without zero-point energy, spin–orbit coupling or a Hubbard U. VASP gives the energies, forces and stresses, and our own optimiser moves the atoms and the cell, with the stress corrected for the finite cutoff."}, "structure": {"origin_choice": 2, "cell": {"a": 7.08}, "sites": [["Ta", "8a", 0.125, 0.125, 0.125], ["V", "16d", 0.5, 0.5, 0.5]], "relaxed_in": "optB86b-vdW", "starting_structure": "a measured one from the Crystallography Open Database", "before_relaxation": {"space_group": "Fd-3m", "origin_choice": 2, "cell": {"a": 7.16}, "sites": [["Ta", "8a", 0.125, 0.125, 0.125], ["V", "16d", 0.5, 0.5, 0.5]]}}, "values": {"volume_Å3_per_atom": 14.79, "density_g_per_cm3": 10.58, "formation_energy_eV_per_atom": -0.102, "band_gap_eV": 0.0, "magnetic_order": "none"}, "measured": ["Measured at an unlisted temperature: a = 7.160 Å (Vestnik Moskovskogo Universiteta, Khimiya 11, 696, 1970; COD 1527465). The relaxed volume is 3.3% smaller."], "notes_on_the_results": {"notes": ["Relaxed TaV₂: space group Fd-3m, 6 atoms in the primitive cell, 14.79 Å³ per atom, 10.58 g/cm³", "Neighbours: Ta has 12 V at 2.94 Å and 4 Ta at 3.07 Å. V has 6 V at 2.50 Å and 6 Ta at 2.94 Å [icosahedron].", "Formation energy: −0.102 eV per atom, from bcc Ta (space group Im-3m) and bcc V (space group Im-3m).", "Magnetism: no moments. No lower state came from starting with parallel or opposed spins. The first, coarse run had moments, which died in the relaxation.", "Band gap (optB86b-vdW): none, so it is a metal. The density of states at the Fermi level, averaged over about 0.1 eV, is 1.72 per eV per atom."]}, "run_times": {"this_calculation": ["VASP, optB86b-vdW single point, 12 runs: from 24 s (6 atoms, 7×7×7 k-mesh, light settings) to 5.6 min (12 atoms, 216 k-points, spin-polarised, light settings) on 16 vCPUs, summing to 20 min.", "The learned potential PET-OMat, finite-difference Hessian to precondition DFT's relaxation, 2 runs (6 atoms): 7 s each on 4 vCPUs (Intel Xeon).", "VASP, optB86b-vdW relaxation, 2 runs (6 atoms, 6×6×6 k-mesh, spin-polarised, 3 steps): 3.1 to 3.2 min each on 16 vCPUs.", "VASP, optB86b-vdW single point with band energies (6 atoms, 8×8×8 k-mesh, bands at 68 k-points): 81 s on 16 vCPUs (Intel Xeon).", "Together these used 7.5 vCPU-hours."]}}